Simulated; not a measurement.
{"formula": "ZrVB4", "space_group": "Pbam", "property": "orbital make-up of the electronic states", "method": {"name": "r²SCAN, with Löwdin's projections of the states", "program": "our DFT code", "known_error": "In our tests on 61 crystals, our DFT code and VASP agreed within 0.05 eV on a centre and 1 point on a share nine times in ten, but another choice of orbitals often changes a share by 10 to 60% of itself, and typically moves a centre by 0.1 eV, or by 0.3 for an early metal's d and 0.7 for a metal's p."}, "notes": ["Our DFT code projects the states on free atoms' orbitals, made orthogonal by Löwdin's method, and our own script averages over energy, so counts and shares are approximate.", "A shell's centre is the mean energy of the middle 80% of its filled states, over all its element's atoms, and its marks are the means around their 10% and 90% points. Its count includes its share of the bonds, so a formally empty shell has one too.", "Energies are from the Fermi level, and states are counted down to −17 eV. A shell may have gaps between its marks, so its centre is a mean and needn't be a level. Weight in a distant band can pull a mark far out, and the centre too.", "Densities of states are of both spins, and are converged to about 5%, except beside narrow peaks and in dips. Those at the Fermi level are averaged over about 0.1 eV, so beside a steep edge they take in its tail.", "The rest of the states lies in shells that aren't named, such as most elements' outer s, or in no orbital, as between the atoms. Most metals' empty p shells aren't projected on, so their neighbours' counts and shares take in part of that weight."], "caution": "The crystal's structure or ground state is in some doubt; see the notes after the results.", "structure": {"cell": {"a": 5.854, "b": 11.299, "c": 3.367}, "sites": [["Zr", "4g", 0.1263, 0.1495, 0], ["V", "4g", 0.1293, 0.416, 0], ["B", "4h", 0.0225, 0.6947, 0.5], ["B", "4h", 0.1158, 0.5482, 0.5], ["B", "4h", 0.132, 0.9675, 0.5], ["B", "4h", 0.2095, 0.8129, 0.5]], "relaxed_in": "r²SCAN", "starting_structure": "a calculated one from the Alexandria database"}, "values": {"filled_shells": {"Zr 4d": {"electrons_per_atom": 2.8, "centre_eV": -3.93, "lower_mark_eV": -9.2, "upper_mark_eV": -1.3}, "V 3d": {"electrons_per_atom": 3.9, "centre_eV": -2.76, "lower_mark_eV": -7.1, "upper_mark_eV": -0.5}, "B 2p": {"electrons_per_atom": 2.6, "centre_eV": -5.19, "lower_mark_eV": -10.0, "upper_mark_eV": -2.4}}, "states_at_the_fermi_level_per_eV_per_atom": 0.21, "mean_states_per_eV_per_atom_in_ranges_from_the_fermi_level": {"−1.5 to 0 eV": 0.22, "−0.3 to 0 eV": 0.22, "0 to 0.3 eV": 0.26, "0 to 1.5 eV": 0.37}, "shares_at_the_fermi_level_percent": {"V 3d": 51, "Zr 4d": 23, "B 2p": 21, "the rest": 4}, "states_at_the_fermi_level_per_eV_per_atom_of_its_element": {"Zr 4d": 0.29, "V 3d": 0.65, "B 2p": 0.065}}, "ground_state": {"method": "r²SCAN", "program": "our DFT code", "energy_above_hull_meV_per_atom": 82, "magnetic_order": "antiferromagnetic", "kind_of_order_is_decided_in_this_method": false}, "notes_on_the_results": {"notes": ["Within 1.5 eV of the Fermi level the density of states, per eV and atom and averaged over about 0.1 eV, is highest (0.46) at the lower end of that range. Within 1.5 eV of the Fermi level it is lowest (0.13) at −0.90 eV.", "The remaining notes are on the crystal's structure and ground state.", "Another structure of this formula, one built by analogy with a form of ZrTaB₄, in space group P6/mmm, lies 36 meV per atom below the crystal.", "The magnetic order is undecided, since the lowest states are too close to rank with confidence. DFT often gives a metal weak moments that the real one lacks, so this one's may not be real."]}, "run_times": {"this_property": ["Our DFT code, r²SCAN single point with density of states (24 atoms, 264 k-points, 1,320-point k-mesh for the density of states, spin-polarised): 5.5 min on 16 vCPUs (Intel Xeon)."]}}